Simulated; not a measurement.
{"formula": "Ba5Bi3O11", "space_group": "Amm2", "property": "orbital make-up of the electronic states", "method": {"name": "r²SCAN, with Löwdin's projections of the states", "program": "our DFT code", "known_error": "In our tests on 61 crystals, our DFT code and VASP agreed within 0.05 eV on a centre and 1 point on a share nine times in ten, but another choice of orbitals often changes a share by 10 to 60% of itself, and typically moves a centre by 0.1 eV, or by 0.3 for an early metal's d and 0.7 for a metal's p."}, "notes": ["Our DFT code projects the states on free atoms' orbitals, made orthogonal by Löwdin's method, and our own script averages over energy, so counts and shares are approximate.", "A shell's centre is the mean energy of the middle 80% of its filled states, over all its element's atoms, and its marks are the means around their 10% and 90% points. Its count includes its share of the bonds, so a formally empty shell has one too.", "What a shell has below the lowest energy that is counted, as in the 2s bands of N, O and F, is left out, so its count can be short.", "Energies are from the Fermi level, and states are counted down to −12 eV, or −17 for Ba 5p and Bi 6s. A shell may have gaps between its marks, so its centre is a mean and needn't be a level. Weight in a distant band can pull a mark far out, and the centre too.", "Densities of states are of both spins, and are converged to about 5%, except beside narrow peaks and in dips. Those at the Fermi level are averaged over about 0.1 eV, so beside a steep edge they take in its tail.", "The rest of the states lies in shells that aren't named, such as most elements' outer s, or in no orbital, as between the atoms. Most metals' empty p shells aren't projected on, so their neighbours' counts and shares take in part of that weight.", "The empty d shell of Ba is projected on for the shares, and not for the counts.", "The d shell of Ba is wide enough to take in part of the neighbours' states, so its weight at the Fermi level can be too high.", "These states are calculated without spin–orbit coupling, which would split Ba 5p and Bi 6p.", "The remaining notes are on the crystal's structure and ground state.", "Without a U, r²SCAN can turn an insulating oxide or halide with moments into a metal.", "r²SCAN can give a metal moments that are too large, or that the real one lacks, and can choose the wrong order."], "caution": "The crystal's structure or ground state is in some doubt; see the notes after the results.", "structure": {"cell": {"a": 9.127, "b": 8.747, "c": 8.791}, "sites": [["Ba", "2a", 0, 0, 0], ["Ba", "8f", 0.2741, 0.2474, 0.2298], ["Bi", "2a", 0, 0, 0.5106], ["Bi", "2b", 0.5, 0, -0.0188], ["Bi", "2b", 0.5, 0, 0.4888], ["O", "2a", 0, 0, 0.2743], ["O", "2b", 0.5, 0, 0.2231], ["O", "2b", 0.5, 0, 0.7415], ["O", "4c", 0.25, 0, 0.5144], ["O", "4c", 0.2698, 0, -0.0279], ["O", "4d", 0, 0.2136, 0.6344], ["O", "4e", 0.5, 0.2415, -0.0107]], "relaxed_in": "r²SCAN", "starting_structure": "a calculated one from the Materials Project"}, "values": {"filled_shells": {"Ba 5p": {"electrons_per_atom": 5.9, "centre_eV": -13.09, "lower_mark_eV": -13.4, "upper_mark_eV": -12.3}, "Bi 6s": {"electrons_per_atom": 1.4, "centre_eV": -9.39, "lower_mark_eV": -11.9, "upper_mark_eV": -1.6}, "Bi 6p": {"electrons_per_atom": 1.2, "centre_eV": -5.13, "lower_mark_eV": -6.9, "upper_mark_eV": -3.4}, "O 2p": {"electrons_per_atom": 5.1, "centre_eV": -3.42, "lower_mark_eV": -5.5, "upper_mark_eV": -2.3}}, "states_at_the_fermi_level_per_eV_per_atom": 0.027, "mean_states_per_eV_per_atom_in_ranges_from_the_fermi_level": {"−1.5 to 0 eV": 0.076, "−0.3 to 0 eV": 0.16, "0 to 0.3 eV": 0.033, "0 to 1.5 eV": 0.099}, "shares_at_the_fermi_level_percent": {"O 2p": 63, "Bi 6s": 22, "Bi 6p": 5, "Ba 5d": 4, "the rest": 6}, "states_at_the_fermi_level_per_eV_per_atom_of_its_element": {"Ba 5d": 0.004, "Bi 6s": 0.038, "Bi 6p": 0.009, "O 2p": 0.029}}, "ground_state": {"method": "r²SCAN", "program": "our DFT code", "energy_above_hull_meV_per_atom": 75, "magnetic_order": "antiferromagnetic"}, "notes_on_the_results": {"notes": ["Within 1.5 eV of the Fermi level the density of states, per eV and atom and averaged over about 0.1 eV, is highest (0.20) at −0.15 eV. It stays above half of that from −0.33 to −0.08 eV. Within 1.5 eV of the Fermi level it is lowest (0.002) at −0.55 eV.", "The remaining notes are on the crystal's structure and ground state.", "By the formula's charges, its Bi has a partly filled s shell, so in the real crystal those ions may split into two valences, and have no moments. In our tests the lowest forms of BaBiO₃, SrBiO₃ and BiO₂ had two Bi sites and no moments."]}, "run_times": {"this_property": ["Our DFT code, r²SCAN single point with density of states, 2 runs (38 atoms, 5×5×5 k-mesh, 9×9×9 k-mesh for the density of states, spin-polarised): 12 min each on 16 vCPUs (AMD EPYC).", "Of these, the runs added for the analysis of the shells (methods run: r²SCAN) used 3.1 vCPU-hours.", "Of these, the runs added for the analysis of the Fermi level (methods run: r²SCAN) used 3.3 vCPU-hours.", "A calculation may also rest on runs that weren't added for it."]}}